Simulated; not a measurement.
{"series": "Loss of OMe2 from B(OMe2)Z3 as a neutral molecule, in the gas", "what_changes": "the ligand Z, which stays", "about": "These values are gathered from the members' own records, and the series may have further members that aren't given here. A pair of members is compared in the methods that have both. The methods disagree on it if two put it in opposite orders, each by more than any stated margin, and it's otherwise too close to tell if one is within that margin. Signs are counted likewise. A percentage is null where the mean size is within the margin. Agreement between methods doesn't show that they're right.", "quantities": [{"quantity": "the reaction's enthalpy at 298 K, in kJ/mol", "methods_and_checks": ["Single points, in Gaussian bases, on PBE0-D3(BJ) structures, with shared vibrational and spin–orbit terms. CCSD(T) is in a triple-zeta basis, with MP2's correction to quadruple zeta. A member may never have been made. The check that follows covers only the members that are marked as within it. On 25 measured binding enthalpies of neutral ligands (mostly CO on transition metals, and amines and ethers on group 13), ωB97M-V is off by a mean of 13 kJ/mol (12%), and misses the marks that were set beforehand."], "members": [{"member": "BH3(OMe2) (Z = H)", "note": "It's within the check.", "ωB97M-V": 81.5, "PBE0-D3(BJ)": 84.9, "r²SCAN-D4": 85.6, "ωB97M(2)": 83.2, "CCSD(T)": 80.6}, {"member": "BMe3(OMe2) (Z = Me)", "note": "It's within the check.", "ωB97M-V": 21.2, "PBE0-D3(BJ)": 15.9, "r²SCAN-D4": 17.3, "ωB97M(2)": 23.1, "CCSD(T)": 26.1}, {"member": "BF3(OMe2) (Z = F)", "note": "It's within the check.", "ωB97M-V": 60.6, "PBE0-D3(BJ)": 53.8, "r²SCAN-D4": 60.5, "ωB97M(2)": 59.7, "CCSD(T)": 60.6}, {"member": "BCl3(OMe2) (Z = Cl)", "note": "It's within the check.", "ωB97M-V": 54.9, "PBE0-D3(BJ)": 48.0, "r²SCAN-D4": 46.3, "ωB97M(2)": 56.0, "CCSD(T)": 56.5}, {"member": "BBr3(OMe2) (Z = Br)", "note": "It's within the check.", "ωB97M-V": 60.0, "PBE0-D3(BJ)": 52.5, "r²SCAN-D4": 48.0, "ωB97M(2)": 61.7, "CCSD(T)": 63.2}], "agreement": {"margin": 4.0, "all methods": {"on_each_member's_sign": {"agree": 5, "disagree": 0}, "on_each_pair's_order": {"agree": 7, "disagree": 0, "too_close_to_tell": 3}}, "PBE0-D3(BJ) against ωB97M-V": {"on_each_member's_sign": {"agree": 5, "disagree": 0}, "on_each_pair's_order": {"agree": 9, "disagree": 0, "too_close_to_tell": 1}, "mean_difference": -4.62, "mean_absolute_difference_as_percent_of_the_mean_size": 10.7, "mean_absolute_difference_in_changes_between_members_as_percent_of_their_mean_size": 18.5}, "r²SCAN-D4 against ωB97M-V": {"on_each_member's_sign": {"agree": 5, "disagree": 0}, "on_each_pair's_order": {"agree": 8, "disagree": 0, "too_close_to_tell": 2}, "mean_difference": -4.1, "mean_absolute_difference_as_percent_of_the_mean_size": 10.3, "mean_absolute_difference_in_changes_between_members_as_percent_of_their_mean_size": 32.2}, "ωB97M(2) against ωB97M-V": {"on_each_member's_sign": {"agree": 5, "disagree": 0}, "on_each_pair's_order": {"agree": 8, "disagree": 0, "too_close_to_tell": 2}, "mean_difference": 1.1, "mean_absolute_difference_as_percent_of_the_mean_size": 2.6, "mean_absolute_difference_in_changes_between_members_as_percent_of_their_mean_size": 4.9}, "CCSD(T) against ωB97M-V": {"on_each_member's_sign": {"agree": 5, "disagree": 0}, "on_each_pair's_order": {"agree": 9, "disagree": 0, "too_close_to_tell": 1}, "mean_difference": 1.76, "mean_absolute_difference_as_percent_of_the_mean_size": 3.8, "mean_absolute_difference_in_changes_between_members_as_percent_of_their_mean_size": 11.7}}}, {"quantity": "the length of the bond that breaks, in Å", "methods_and_checks": ["Relaxed in PBE0-D3(BJ), in the DFT code. On 33 measured gas-phase bond lengths, PBE0-D3(BJ) is off by a mean of 0.009 Å (0.5%), and passes the marks that were set beforehand."], "members": [{"member": "BH3(OMe2) (Z = H)", "PBE0-D3(BJ)": 1.63}, {"member": "BMe3(OMe2) (Z = Me)", "PBE0-D3(BJ)": 1.829}, {"member": "BF3(OMe2) (Z = F)", "PBE0-D3(BJ)": 1.678}, {"member": "BCl3(OMe2) (Z = Cl)", "PBE0-D3(BJ)": 1.615}, {"member": "BBr3(OMe2) (Z = Br)", "PBE0-D3(BJ)": 1.592}]}]}